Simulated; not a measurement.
{"material": "amorphous SiO₂/largely crystalline HfO₂ with an oxide layer of 75% Gd and 25% Ca", "family": "dipole layers between amorphous silica and largely crystalline hafnia", "design": {"dopant": "Gd", "codopant": "Ca", "share": 25}, "added_cations_1e14_per_cm2": {"Ca": 1.81, "Gd": 5.44}, "method": "Learned potentials made this structure. NEP89 quenched the two films, and PET-MAD relaxed them, and then, with every mass set to 25 u, melted the middle of the stack at 5000 K, held it at 3200 K for 4.5 ps, cooled it to 1400 K in 9 ps and then to 100 K, and relaxed it. r²SCAN in VASP at 420 eV (PAW, Γ point, dipole correction) then relaxed it for up to 12 steps, towards 0.12 eV/Å. Atoms tagged 0 stayed where the potentials put them, and those tagged 2 moved as one body. A threshold shift is the vacuum step of a blank, which is the same stack with a layer of HfO₂, less this stack's. The learned potential is poor for open 4f shells, so it melted Y in place of Gd, and only the DFT relaxation tells the two apart. There Gd is trivalent, with its 4f electrons held in the core, so their levels are left out of the gap. Our DFT code has no PAW file of Eu, Gd or Yb with 4f in the core, so VASP calculated these cells. The undoped ones are our DFT code's.", "check_against_measurements": "This method missed its check: for six elements, differences between mean shifts were 0.32 V off, where 0.25 was allowed and predicting no change gives 0.44. That supports a large change's direction, and not its size. The other quantities are unchecked. No measured shift was compared for Ca. Measured with Gd alone, in other stacks: about −0.35 V from a cap of unknown dose, though +0.11 V without the gate's silicon overlayer (Caraveo-Frescas et al., Applied Physics Letters, 2012).", "limits": "There is no silicon channel, gate metal or fixed charge, and the layer was put at the interface by hand. The potentials have no explicit long-range electrostatics. PET-MAD's energies favour large dipoles more than r²SCAN's do, so it probably exaggerates differences between layers. The slab's free faces can set its gap. The melt's height is fixed by an assumed volume for each oxide, which the added thickness mostly repeats.", "note": "This is one small glass. Its step scatters from glass to glass by 0.6 to 1.2 V, depending on the layer, so only the mean of many is a prediction. A state's shares are of its weight inside VASP's PAW spheres, and another division would give other shares.", "zero_of_the_shifts": "The blank only adds HfO₂ to HfO₂, which should shift nothing, yet its vacuum step lies 0.26 ± 0.05 V from that of the stack with no layer, for an unknown cause. So the zero of these shifts is unsure by about that much, and those from the blank were mostly more negative than the measured ones.", "threshold_shift_of_all_cells_V": {"mean": -0.67, "standard_error": 0.079, "cells": 127, "mean_from_the_stack_with_no_layer": -0.409}, "r2SCAN": {"vacuum_step_hafnia_less_silica_eV": -1.054, "slab_gap_eV": 4.402, "highest_filled_state_shares": {"O": 0.94, "Si": 0.0, "Hf": 0.04, "Gd": 0.02, "Ca": 0.0}, "lowest_empty_state_shares": {"O": 0.14, "Si": 0.0, "Hf": 0.86, "Gd": 0.0, "Ca": 0.0}, "threshold_shift_V": -0.312, "largest_force_left_eV_per_angstrom": 0.124, "dopants": {"Ca": {"effective_coordination_number": 4.66, "oxygen_bond_angstrom": 2.368, "share_of_its_oxygens_on_Si": 0.5, "share_of_its_oxygens_on_Hf": 0.8}, "Gd": {"effective_coordination_number": 5.52, "oxygen_bond_angstrom": 2.306, "share_of_its_oxygens_on_Si": 0.37, "share_of_its_oxygens_on_Hf": 0.78}}, "Si_O_Si_bridges": 41, "oxygens_on_one_Si": 14, "O_O_bonds": 0}, "structure_from_the_learned_potentials": {"cell_angstrom": [10.5, 10.5, 29.0], "elements": "O O O O O Si Si O Si Si Si Si O O O O O O Si O O O Si O Si Si O Si Si O O O O O O Si O O O O Si O O O O Si Si Si O O O Si Si Si O O O O O O O Si O O O Si O O Si Si O O Hf O O O Hf Hf O O O O Hf O O Hf O O Hf O Hf O O O Hf O O O O O Hf Hf O O O O O O O Hf O O O O O O O Hf Hf Hf Hf O O O O O Hf O O Hf Hf O O Hf Hf O O Hf Hf O Hf Hf O O Gd Gd O Gd O Gd O Ca O O O O Gd Gd O Ca O O O", "tags": "0001110111010010110000111011001110100011000101001010110000100111100011111221121121211121112222111222211222222112111211222111222222121121121112211111111111111111111", "positions_angstrom": [[0.65, 7.372, 8.617], [7.923, 1.244, 8.846], [8.606, 9.774, 5.833], [2.092, 2.424, 12.994], [2.653, 0.684, 11.108], [7.897, 6.666, 10.008], [7.054, 9.508, 6.275], [6.696, 6.626, 11.128], [7.926, 2.831, 9.208], [6.548, 5.948, 12.651], [3.577, 5.791, 7.208], [3.326, 8.501, 14.672], [9.646, 9.429, 8.14], [1.666, 3.479, 5.281], [8.874, 7.981, 10.114], [0.365, 2.667, 7.379], [0.828, 5.273, 10.139], [3.097, 5.806, 11.28], [6.63, 6.561, 7.011], [2.725, 1.775, 6.902], [2.504, 6.864, 6.608], [7.392, 6.573, 8.455], [2.89, 2.248, 11.63], [0.198, 1.282, 11.078], [9.815, 2.495, 11.638], [6.426, 0.661, 8.583], [5.685, 0.637, 10.035], [10.227, 5.364, 11.303], [10.016, 9.482, 6.572], [9.395, 3.806, 5.508], [9.061, 2.962, 10.311], [8.835, 5.441, 10.455], [4.762, 9.195, 14.533], [0.58, 0.2, 6.389], [6.768, 1.568, 12.35], [1.262, 1.297, 7.392], [8.175, 3.65, 7.821], [7.003, 2.709, 5.582], [6.521, 3.087, 10.037], [2.517, 3.337, 10.42], [0.353, 3.848, 6.232], [1.536, 0.612, 8.821], [5.041, 6.431, 7.299], [4.493, 2.443, 11.703], [3.737, 4.37, 6.462], [5.562, 4.657, 16.326], [5.783, 1.675, 5.891], [3.136, 2.977, 5.897], [9.251, 2.009, 13.065], [4.432, 2.27, 5.164], [1.97, 9.416, 14.701], [7.929, 3.869, 6.234], [2.391, 4.929, 10.1], [1.265, 0.326, 10.372], [6.676, 9.743, 7.848], [6.801, 7.912, 6.106], [5.627, 1.62, 7.525], [6.175, 0.134, 5.449], [5.246, 3.92, 17.789], [0.434, 5.36, 6.849], [0.163, 8.031, 6.156], [10.213, 8.502, 9.345], [0.641, 9.307, 10.443], [7.195, 4.495, 12.978], [7.321, 6.968, 13.656], [0.928, 6.899, 7.062], [2.892, 5.455, 8.639], [7.207, 5.324, 6.124], [5.877, 1.939, 11.062], [3.363, 6.031, 12.853], [10.414, 3.954, 12.156], [4.964, 5.918, 13.035], [1.508, 10.482, 16.472], [1.602, 0.184, 21.823], [10.346, 8.289, 23.833], [3.1, 6.854, 20.135], [8.807, 10.29, 15.934], [3.349, 1.601, 22.307], [6.785, 5.74, 16.471], [1.458, 1.285, 18.072], [6.851, 0.231, 23.778], [10.329, 9.094, 16.778], [10.347, 6.849, 22.31], [4.772, 9.153, 18.225], [5.324, 1.289, 18.031], [8.751, 5.372, 19.727], [5.098, 7.964, 22.02], [1.634, 6.383, 17.956], [0.068, 7.837, 18.348], [6.164, 3.386, 15.477], [5.099, 9.437, 23.408], [8.61, 5.436, 21.824], [3.348, 0.232, 23.78], [8.595, 7.962, 22.022], [1.61, 5.217, 19.75], [3.36, 0.966, 20.046], [3.289, 4.13, 19.512], [6.845, 8.29, 23.836], [5.098, 2.715, 22.016], [6.85, 5.48, 23.779], [5.099, 4.187, 23.407], [1.393, 0.21, 19.72], [9.103, 9.211, 14.223], [10.351, 5.48, 23.783], [3.349, 5.482, 23.781], [3.349, 8.292, 23.834], [8.61, 0.184, 21.824], [1.601, 5.434, 21.824], [10.351, 0.23, 23.781], [2.15, 5.564, 15.792], [10.169, 9.362, 19.584], [8.599, 2.713, 22.021], [7.24, 0.915, 15.111], [10.481, 6.718, 20.187], [7.213, 4.126, 19.423], [1.598, 7.962, 22.023], [8.965, 3.713, 15.06], [3.394, 7.661, 18.274], [3.347, 6.852, 22.309], [6.846, 6.851, 22.31], [1.599, 9.437, 23.409], [1.927, 9.144, 18.373], [6.864, 6.519, 20.163], [10.39, 4.268, 19.411], [5.103, 0.188, 21.823], [10.351, 3.04, 23.831], [8.599, 9.436, 23.409], [6.847, 3.041, 23.832], [1.602, 2.712, 22.02], [1.601, 4.186, 23.408], [8.592, 0.204, 19.689], [3.351, 3.04, 23.833], [7.031, 9.395, 19.551], [5.356, 5.006, 19.623], [6.848, 1.603, 22.308], [8.874, 6.724, 18.107], [10.306, 1.344, 20.247], [8.602, 4.186, 23.408], [5.332, 0.139, 19.656], [6.896, 1.389, 20.192], [7.472, 2.699, 13.975], [10.35, 1.599, 22.307], [5.1, 5.437, 21.822], [2.39, 5.177, 13.818], [0.352, 8.042, 13.772], [6.789, 7.708, 18.098], [0.086, 0.987, 15.541], [8.548, 5.804, 15.149], [4.127, 5.194, 15.894], [3.312, 2.511, 17.779], [1.746, 3.726, 16.282], [6.963, 9.189, 13.544], [10.358, 6.579, 12.324], [3.16, 7.654, 16.101], [7.201, 9.07, 16.407], [8.539, 0.782, 17.786], [0.568, 2.881, 14.446], [5.394, 10.497, 16.242], [4.988, 6.451, 18.324], [7.188, 2.604, 17.752], [2.943, 7.572, 13.355], [3.316, 0.809, 16.25], [0.26, 6.436, 15.292]]}, "structure_after_r2SCAN": {"cell_angstrom": [10.5, 10.5, 29.0], "elements": "O O O O O Si Si O Si Si Si Si O O O O O O Si O O O Si O Si Si O Si Si O O O O O O Si O O O O Si O O O O Si Si Si O O O Si Si Si O O O O O O O Si O O O Si O O Si Si O O Hf O O O Hf Hf O O O O Hf O O Hf O O Hf O Hf O O O Hf O O O O O Hf Hf O O O O O O O Hf O O O O O O O Hf Hf Hf Hf O O O O O Hf O O Hf Hf O O Hf Hf O O Hf Hf O Hf Hf O O Gd Gd O Gd O Gd O Ca O O O O Gd Gd O Ca O O O", "tags": "0001110111010010110000111011001110100011000101001010110000100111100011111221121121211121112222111222211222222112111211222111222222121121121112211111111111111111111", "positions_angstrom": [[0.65, 7.372, 8.617], [7.923, 1.244, 8.846], [8.606, 9.774, 5.833], [2.233, 2.496, 12.932], [2.754, 0.729, 11.052], [7.987, 6.689, 9.953], [7.054, 9.508, 6.275], [6.75, 6.677, 10.993], [7.999, 2.83, 9.197], [6.734, 6.206, 12.572], [3.577, 5.791, 7.208], [3.725, 8.747, 14.294], [9.646, 9.429, 8.14], [1.666, 3.479, 5.281], [8.929, 8.029, 10.127], [0.365, 2.667, 7.379], [1.083, 5.667, 10.455], [3.536, 5.763, 11.153], [6.63, 6.561, 7.011], [2.725, 1.775, 6.902], [2.504, 6.864, 6.608], [7.392, 6.573, 8.455], [2.966, 2.311, 11.552], [0.278, 1.253, 11.09], [9.949, 2.533, 11.566], [6.426, 0.661, 8.583], [5.722, 0.67, 10.05], [10.288, 5.47, 11.376], [10.016, 9.482, 6.572], [9.395, 3.806, 5.508], [9.205, 2.965, 10.218], [9.006, 5.505, 10.36], [5.118, 9.505, 14.086], [0.58, 0.2, 6.389], [6.845, 1.671, 12.316], [1.262, 1.297, 7.392], [8.175, 3.65, 7.821], [7.003, 2.709, 5.582], [6.62, 3.138, 10.029], [2.473, 3.4, 10.383], [0.353, 3.848, 6.232], [1.536, 0.612, 8.821], [5.041, 6.431, 7.299], [4.556, 2.561, 11.587], [3.737, 4.37, 6.462], [5.869, 4.967, 16.028], [5.783, 1.675, 5.891], [3.136, 2.977, 5.897], [9.345, 2.12, 12.981], [4.432, 2.27, 5.164], [2.364, 9.658, 14.35], [7.929, 3.869, 6.234], [2.517, 5.013, 10.143], [1.352, 0.326, 10.373], [6.676, 9.743, 7.848], [6.801, 7.912, 6.106], [5.627, 1.62, 7.525], [6.175, 0.134, 5.449], [5.734, 4.254, 17.521], [0.434, 5.36, 6.849], [0.163, 8.031, 6.156], [10.262, 8.527, 9.343], [0.733, 9.29, 10.457], [7.569, 4.847, 12.898], [7.456, 7.374, 13.406], [0.928, 6.899, 7.062], [2.892, 5.455, 8.639], [7.207, 5.324, 6.124], [5.943, 2.004, 11.031], [3.652, 6.131, 12.715], [10.56, 3.995, 12.046], [5.214, 5.962, 13.055], [1.939, 10.772, 16.108], [2.103, 0.566, 21.409], [10.847, 8.672, 23.419], [3.564, 7.267, 19.755], [9.217, 10.61, 15.58], [3.85, 1.983, 21.892], [7.092, 6.039, 16.027], [1.883, 1.574, 17.683], [7.352, 0.613, 23.364], [10.738, 9.395, 16.364], [10.848, 7.231, 21.895], [5.222, 9.502, 17.885], [5.797, 1.632, 17.64], [9.262, 5.724, 19.333], [5.599, 8.346, 21.605], [2.104, 6.745, 17.604], [0.526, 8.174, 17.934], [6.295, 3.639, 15.161], [5.6, 9.819, 22.994], [9.11, 5.818, 21.409], [3.849, 0.614, 23.365], [9.096, 8.344, 21.607], [2.106, 5.598, 19.381], [3.838, 1.348, 19.617], [3.774, 4.529, 19.18], [7.346, 8.672, 23.422], [5.599, 3.097, 21.602], [7.351, 5.862, 23.364], [5.6, 4.569, 22.992], [1.859, 0.531, 19.32], [9.454, 9.564, 13.826], [10.852, 5.863, 23.369], [3.85, 5.864, 23.367], [3.85, 8.674, 23.42], [9.11, 0.566, 21.409], [2.102, 5.816, 21.41], [10.852, 0.612, 23.367], [2.427, 5.883, 15.611], [10.626, 9.725, 19.138], [9.1, 3.095, 21.607], [7.602, 1.277, 14.958], [10.972, 7.106, 19.787], [7.747, 4.499, 19.008], [2.099, 8.344, 21.608], [9.13, 3.952, 14.954], [3.878, 8.003, 17.889], [3.848, 7.234, 21.894], [7.347, 7.233, 21.895], [2.1, 9.819, 22.994], [2.378, 9.466, 17.947], [7.371, 6.865, 19.788], [10.904, 4.64, 19.075], [5.604, 0.57, 21.409], [10.851, 3.422, 23.416], [9.1, 9.818, 22.994], [7.348, 3.423, 23.418], [2.102, 3.094, 21.605], [2.102, 4.568, 22.994], [9.08, 0.582, 19.294], [3.852, 3.422, 23.418], [7.518, 9.787, 19.142], [5.879, 5.355, 19.265], [7.349, 1.985, 21.893], [9.349, 7.043, 17.714], [10.806, 1.691, 19.851], [9.103, 4.568, 22.994], [5.831, 0.516, 19.26], [7.387, 1.765, 19.794], [7.678, 2.986, 13.819], [10.851, 1.981, 21.892], [5.601, 5.819, 21.408], [2.581, 5.359, 13.633], [0.672, 8.357, 13.47], [7.27, 8.045, 17.728], [0.488, 1.26, 15.232], [8.899, 6.138, 14.705], [4.358, 5.415, 15.76], [3.757, 2.851, 17.444], [1.976, 4.084, 16.134], [7.3, 9.607, 13.123], [10.155, 6.544, 12.56], [3.642, 7.957, 15.752], [7.646, 9.377, 16.011], [9.03, 1.117, 17.402], [0.8, 3.245, 14.351], [5.77, 10.789, 15.873], [5.455, 6.793, 17.987], [7.691, 2.964, 17.287], [3.292, 7.729, 13.048], [3.703, 1.143, 15.876], [0.632, 6.814, 15.103]]}, "run_times": ["melt and quench of 2 cells with the learned potential PET-MAD, 64 runs (163 atoms): 2,271 to 5,568 s each on 4 vCPUs (AMD EPYC, Intel Xeon).", "r²SCAN relaxation in VASP, 127 runs (163 atoms): 936 to 10,244 s each on 16 vCPUs (AMD EPYC, Intel Xeon).", "HSE06 single point in VASP, 4 runs (163 atoms): 1,462 to 2,427 s each on 16 vCPUs (AMD EPYC, Intel Xeon)."]}